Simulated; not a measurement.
{"formula": "GaZrBr7", "space_group": "Pc", "property": "band gap", "method": {"name": "HSE06, without phonons or spin–orbit coupling, but for the values that name the coupling", "program": "dft"}, "notes": ["Coordinates of k are in the reciprocal axes of the conventional cell."], "caution": "The crystal's structure or ground state is in some doubt; see the notes after the results.", "structure": {"cell": {"a": 6.729, "b": 6.235, "c": 15.298, "beta": 89.42}, "sites": [["Ga", "2a", 0, -0.1065, 0], ["Zr", "2a", 0.2104, 0.3092, 0.1506], ["Br", "2a", 0.0172, 0.484, 0.5025], ["Br", "2a", 0.0088, 0.466, 0.7512], ["Br", "2a", 0.3234, 0.048, 0.0055], ["Br", "2a", 0.3542, 0.0488, 0.2552], ["Br", "2a", 0.506, 0.4618, 0.6206], ["Br", "2a", 0.8196, -0.0078, 0.8822], ["Br", "2a", 0.8679, 0.0438, 0.131]], "relaxed_in": "r²SCAN+rVV10", "starting_structure": "a calculated one from the Open Quantum Materials Database"}, "values": {"band_gap_eV": 4.06, "gap_type": "direct", "valence_top_at": "zone-boundary point k = (0.5, 0, 0)", "conduction_bottom_at": "zone-boundary point k = (0.5, 0, 0)", "least_direct_gap_eV": 4.06, "band_gap_with_spin_orbit_eV": 3.99}, "ground_state": {"method": "r²SCAN+rVV10", "program": "dft", "energy_above_hull_meV_per_atom": 29, "band_gap_eV": 3.33, "magnetic_order": "none"}, "notes_on_the_results": {"notes": ["The gap with spin–orbit coupling is HSE06's, less the 0.07 eV that the coupling takes from the gap in r²SCAN on this structure.", "The remaining notes are on the crystal's structure and ground state.", "The crystal's relaxation moved far from the starting structure."], "on_the_method": {"known_error": "In our tests on ten ionic halides to which it gave 4 to 6 eV, HSE06 was 1.1 to 2.6 eV narrower than the measured band gap."}}, "run_times": {"this_property": ["HSE06 single point with band energies (18 atoms, 8 k-points, bands at 6 k-points): 40 s on 16 vCPUs (Intel Xeon).", "r²SCAN single point (18 atoms, 18 k-points): 25 s on 4 vCPUs (Intel Xeon).", "r²SCAN single point (18 atoms, 60 k-points): 11 s on 16 vCPUs (AMD EPYC).", "r²SCAN single point with band energies, 2 runs (18 atoms, 18 k-points): 10 s (bands at 46 k-points) and 11 s (bands at 20 k-points) on 16 vCPUs (AMD EPYC).", "r²SCAN+SOC single point with band energies (18 atoms, 18 k-points, with a search for the band edges over many further k-points): 2.2 min on 16 vCPUs (AMD EPYC).", "Together these used 56 vCPU-minutes.", "Of these, the runs added for a study of the band edges with spin–orbit coupling (methods run: r²SCAN, r²SCAN+SOC) used 45 vCPU-minutes.", "A calculation may also rest on runs that weren't added for it."]}}